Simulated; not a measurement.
{"material": "monolayer MoSe₂ on Mg(10-10)", "family": "contacts to monolayer semiconductors", "design": {"channel": "MoSe2", "contact": "Mg", "face": "(10-10)"}, "system": "monolayer MoSe₂ on Mg(10-10)", "channel": "MoSe₂", "contact": "Mg", "contact_structure": "hcp", "contact_face": "(10-10)", "method": "One unstrained sheet on a slab of the contact, relaxed in r²SCAN+rVV10 by our DFT code, with 0.1 eV of Gaussian smearing, from a structure that the learned potential PET-MAD had chosen and relaxed. The Fermi level and the electrostatic potential are from r²SCAN+rVV10 single points in our DFT code. The work of separation is from r²SCAN+rVV10 single points on the whole and its two parts, in our DFT code. The free sheet's HSE06 band edges, from our DFT code, with corrections for spin–orbit coupling and the k-mesh from r²SCAN+rVV10 in VASP 6.6.1 (our patched build), are placed by the electrostatic potential at the sheet's innermost atoms. The values are the cells' weighted mean. The sheet can shift the work function even of this contact's underside, so that is taken from a single point on each bare slab, with the contact's atoms left in place, in r²SCAN+rVV10 in our DFT code. The change in the vacuum level is counted from that bare underside too, so it includes any change that the sheet makes by moving the contact's top atoms.", "check_against_measurements": {"summary": "Against published spectra of 18 monolayers on clean conductors (such as those of Bruix et al.), hole barriers were 0.20 eV off (root mean square, and 0.64 at worst), and the change from one channel to another 0.13 eV off, while three monolayer transistors' electron barriers (Xing et al. and Liu et al.) were 0.16 to 0.63 eV under the calculated ones. The change from one contact to another is much less sure: in those spectra it was 0.23 eV off, no better than predicting no change (0.20), and in devices, mostly of thicker flakes that were calculated as one sheet, it was 0.34 eV off against 0.42, a gain that rests on one laboratory's series, with only 5 of 14 large calculated changes measured at half their size or more. One more measured contact gave no result, as its relaxation didn't settle. A later comparison, with one spectrum each of MoSSe, WSSe, PtTe₂, phosphorene, arsenene and PbI₂ (such as that of Sakano et al.), was worse: their hole barriers were 0.38 eV off (0.73 for phosphorene), and a change of channel 0.41 eV, against 0.73 for predicting none. Beyond those, only the dichalcogenides of Mo and W, PtSe₂, InSe and GaSe were compared. The other properties, the metallic compounds and most of the other contacts weren't.", "properties": {"electron barrier": {"bar": "missed, with an error of 0.23 eV in a change of contact in spectra, against 0.20 for predicting no change, though it met the bar in devices and, over all the spectra, for a change of channel", "least_change_taken_as_resolved": "0.45 eV"}, "hole barrier": {"bar": "missed, with an error of 0.23 eV in a change of contact in spectra, against 0.20 for predicting no change, though it met the bar in devices and, over all the spectra, for a change of channel", "least_change_taken_as_resolved": "0.45 eV"}}, "failed": {"a barrier's change between two contacts, against spectra": "an error in a change of 0.23 eV, against a bar of 0.40 and 0.20 for predicting no change, though it beat that against devices"}}, "limits": "This is an ideal, clean and static contact to an undoped sheet, unlike a metal that is evaporated straight onto one. The free sheet's edges are moved rigidly, which leaves out the contact's screening of the gap and the mixing of their states. Barriers read from transistors can be far lower. Only pure Fe, Co and Ni have spin, and no charge density wave is looked for, though a contact's free top layer can relax into one. A thin slab's work function and the change in its vacuum level swing with its thickness, and the sheet can settle differently on each slab. Here the two slabs' changes are 0.00 eV apart (0.0% of the work function).", "caution": "Some of these results are doubtful; see the notes after them.", "definitions": "The electron barrier is the sheet's conduction edge less the Fermi level, and the hole barrier the Fermi level less its valence edge. The spacing is between the two facing planes of atoms. The work of separation parts the two without letting either relax.", "free_sheet": {"structure": "2H", "lattice_A": [3.304, 3.304], "ionisation_energy_eV": 5.622, "electron_affinity_eV": 3.817}, "values": {"electron_barrier_eV": 0.494, "hole_barrier_eV": 1.312, "work_function_of_slab_underside_eV": 3.651, "vacuum_level_change_on_adding_sheet_eV": 0.674, "rigid_work_of_separation_J_per_m2": 0.552, "spacing_between_outer_planes_A": 2.567}, "cells": [{"contact_thickness": "8 planes", "contact_strains": [0.0292, -0.0167], "area_A2": 198.49, "weight": 0.5, "values": {"electron_barrier_eV": 0.509, "hole_barrier_eV": 1.296, "work_function_of_slab_underside_eV": 3.667, "vacuum_level_change_on_adding_sheet_eV": 0.674, "rigid_work_of_separation_J_per_m2": 0.528, "spacing_between_outer_planes_A": 2.584}, "largest_force_eV_per_A": 0.004, "structure_from_learned_potential": {"cell_A": [[-3.304, 11.444, 0.0], [-14.866, -8.583, 0.0], [0.0, 0.0, 28.875]], "symbols": ["Mo", "Se", "Se", "Mo", "Se", "Se", "Mo", "Se", "Se", "Mo", "Se", "Se", "Mo", "Se", "Se", "Mo", "Se", "Se", "Mo", "Se", "Se", "Mo", "Se", "Se", "Mo", "Se", "Se", "Mo", "Se", "Se", "Mo", "Se", "Se", "Mo", "Se", "Se", "Mo", "Se", "Se", "Mo", "Se", "Se", "Mo", "Se", "Se", "Mo", "Se", "Se", "Mo", "Se", "Se", "Mo", "Se", "Se", "Mo", "Se", "Se", "Mo", "Se", "Se", "Mo", "Se", "Se", "Mg", "Mg", "Mg", "Mg", "Mg", "Mg", "Mg", "Mg", "Mg", "Mg", "Mg", "Mg", "Mg", "Mg", "Mg", "Mg", "Mg", "Mg", "Mg", "Mg", "Mg", "Mg", "Mg", "Mg", "Mg", "Mg", "Mg", "Mg", "Mg", "Mg", "Mg", "Mg", "Mg", "Mg", "Mg", "Mg", "Mg", "Mg", "Mg", "Mg", "Mg", "Mg", "Mg", "Mg", "Mg", "Mg", "Mg", "Mg", "Mg", "Mg", "Mg", "Mg", "Mg", "Mg", "Mg", "Mg", "Mg", "Mg", "Mg", "Mg", "Mg", "Mg", "Mg", "Mg", "Mg", "Mg", "Mg", "Mg", "Mg", "Mg", "Mg", "Mg", "Mg", "Mg", "Mg", "Mg", "Mg", "Mg", "Mg", "Mg", "Mg", "Mg", "Mg", "Mg", "Mg", "Mg", "Mg", "Mg", "Mg", "Mg", "Mg", "Mg", "Mg", "Mg", "Mg", "Mg"], "positions_A": [[-29.462, -4.248, 20.169], [-29.461, -2.339, 21.827], [-29.477, -2.329, 18.515], [-31.125, -1.374, 20.174], [-31.103, 0.526, 21.844], [-31.121, 0.525, 18.51], [-32.753, 1.472, 20.188], [-32.763, 3.389, 21.837], [-32.765, 3.381, 18.539], [-26.168, -4.229, 20.177], [-26.168, -2.331, 21.85], [-26.149, -2.33, 18.515], [-27.8, -1.386, 20.174], [-27.816, 0.527, 21.824], [-27.813, 0.525, 18.513], [-29.475, 1.482, 20.16], [-29.461, 3.384, 21.83], [-29.462, 3.397, 18.506], [-31.107, 4.344, 20.172], [-31.12, 6.249, 21.838], [-31.102, 6.251, 18.51], [-24.524, -1.367, 20.186], [-24.515, 0.535, 21.852], [-24.502, 0.525, 18.515], [-26.148, 1.482, 20.175], [-26.171, 3.388, 21.837], [-26.154, 3.389, 18.511], [-27.816, 4.341, 20.166], [-27.82, 6.244, 21.837], [-27.807, 6.27, 18.542], [-21.185, -1.382, 20.203], [-21.207, 0.54, 21.85], [-21.191, 0.527, 18.565], [-22.873, 1.489, 20.182], [-22.862, 3.391, 21.848], [-22.862, 3.392, 18.528], [-24.512, 4.349, 20.186], [-24.516, 6.245, 21.863], [-24.505, 6.256, 18.53], [-26.151, 7.203, 20.192], [-26.167, 9.115, 21.852], [-26.153, 9.123, 18.573], [-19.531, 1.483, 20.195], [-19.549, 3.396, 21.85], [-19.537, 3.382, 18.536], [-21.209, 4.338, 20.186], [-21.209, 6.241, 21.852], [-21.216, 6.255, 18.562], [-22.872, 7.211, 20.2], [-22.854, 9.109, 21.875], [-22.855, 9.108, 18.536], [-16.258, 1.479, 20.178], [-16.239, 3.386, 21.839], [-16.258, 3.389, 18.513], [-17.892, 4.349, 20.185], [-17.891, 6.25, 21.855], [-17.902, 6.246, 18.522], [-19.545, 7.193, 20.197], [-19.55, 9.106, 21.852], [-19.562, 9.107, 18.569], [-21.219, 10.066, 20.198], [-21.193, 11.973, 21.86], [-21.206, 11.963, 18.528], [-12.651, -6.198, 15.976], [-10.481, -3.818, 15.995], [-14.33, -0.435, 15.917], [-8.284, -1.443, 15.996], [-12.101, 1.912, 15.997], [-6.021, 0.926, 15.989], [-9.89, 4.26, 15.896], [-0.029, 0.021, 15.981], [-3.796, 3.33, 15.9], [-7.736, 6.656, 15.883], [-1.635, 5.746, 15.888], [-5.568, 9.066, 15.903], [-15.662, -5.712, 15.102], [-13.478, -3.322, 15.115], [-17.371, 0.02, 15.138], [-11.294, -0.945, 15.096], [-15.148, 2.399, 15.088], [-9.068, 1.416, 15.088], [-12.939, 4.764, 15.099], [-3.029, 0.472, 15.077], [-6.853, 3.794, 15.141], [-10.769, 7.136, 15.12], [-4.683, 6.199, 15.161], [-5.275, -1.924, 15.102], [-13.765, -7.391, 13.24], [-11.563, -5.007, 13.24], [-15.417, -1.669, 13.24], [-9.36, -2.623, 13.24], [-13.215, 0.715, 13.24], [-7.158, -0.238, 13.24], [-11.012, 3.1, 13.24], [-4.405, 10.252, 13.24], [-4.956, 2.146, 13.24], [-8.81, 5.484, 13.24], [-2.753, 4.53, 13.24], [-6.607, 7.868, 13.24], [-1.927, 1.669, 12.401], [-14.591, -4.53, 12.401], [-3.579, 7.391, 12.401], [-12.389, -2.146, 12.401], [-16.243, 1.192, 12.401], [-10.186, 0.238, 12.401], [-14.041, 3.576, 12.401], [-4.13, -0.715, 12.401], [-7.984, 2.623, 12.401], [-11.838, 5.96, 12.401], [-5.781, 5.007, 12.401], [-6.332, -3.1, 12.401], [-14.866, -8.583, 10.482], [-12.664, -6.199, 10.482], [-16.518, -2.861, 10.482], [-10.462, -3.815, 10.482], [-14.316, -0.477, 10.482], [-8.259, -1.43, 10.482], [-12.113, 1.907, 10.482], [-5.506, 9.06, 10.482], [-6.057, 0.954, 10.482], [-9.911, 4.292, 10.482], [-3.854, 3.338, 10.482], [-7.708, 6.676, 10.482], [-3.028, 0.477, 9.688], [-15.692, -5.722, 9.688], [-4.68, 6.199, 9.688], [-13.49, -3.338, 9.688], [-17.344, 0.0, 9.688], [-11.288, -0.954, 9.688], [-15.142, 2.384, 9.688], [-5.231, -1.907, 9.688], [-9.085, 1.43, 9.688], [-12.939, 4.768, 9.688], [-6.883, 3.815, 9.688], [-10.737, 7.153, 9.688], [-4.405, 10.252, 7.727], [-13.765, -7.391, 7.727], [-2.753, 4.53, 7.727], [-11.563, -5.007, 7.727], [-15.417, -1.669, 7.727], [-9.36, -2.623, 7.727], [-13.215, 0.715, 7.727], [-6.607, 7.868, 7.727], [-7.158, -0.238, 7.727], [-11.012, 3.1, 7.727], [-4.956, 2.146, 7.727], [-8.81, 5.484, 7.727], [-4.13, -0.715, 7.0], [-1.927, 1.669, 7.0], [-5.781, 5.007, 7.0], [-14.591, -4.53, 7.0], [-3.579, 7.391, 7.0], [-12.389, -2.146, 7.0], [-16.243, 1.192, 7.0], [-6.332, -3.1, 7.0], [-10.186, 0.238, 7.0], [-14.041, 3.576, 7.0], [-7.984, 2.623, 7.0], [-11.838, 5.96, 7.0]]}, "structure_after_dft": {"cell_A": [[-3.304, 11.444, 0.0], [-14.866, -8.583, 0.0], [0.0, 0.0, 28.875]], "symbols": ["Mo", "Se", "Se", "Mo", "Se", "Se", "Mo", "Se", "Se", "Mo", "Se", "Se", "Mo", "Se", "Se", "Mo", "Se", "Se", "Mo", "Se", "Se", "Mo", "Se", "Se", "Mo", "Se", "Se", "Mo", "Se", "Se", "Mo", "Se", "Se", "Mo", "Se", "Se", "Mo", "Se", "Se", "Mo", "Se", "Se", "Mo", "Se", "Se", "Mo", "Se", "Se", "Mo", "Se", "Se", "Mo", "Se", "Se", "Mo", "Se", "Se", "Mo", "Se", "Se", "Mo", "Se", "Se", "Mg", "Mg", "Mg", "Mg", "Mg", "Mg", "Mg", "Mg", "Mg", "Mg", "Mg", "Mg", "Mg", "Mg", "Mg", "Mg", "Mg", "Mg", "Mg", "Mg", "Mg", "Mg", "Mg", "Mg", "Mg", "Mg", "Mg", "Mg", "Mg", "Mg", "Mg", "Mg", "Mg", "Mg", "Mg", "Mg", "Mg", "Mg", "Mg", "Mg", "Mg", "Mg", "Mg", "Mg", "Mg", "Mg", "Mg", "Mg", "Mg", "Mg", "Mg", "Mg", "Mg", "Mg", "Mg", "Mg", "Mg", "Mg", "Mg", "Mg", "Mg", "Mg", "Mg", "Mg", "Mg", "Mg", "Mg", "Mg", "Mg", "Mg", "Mg", "Mg", "Mg", "Mg", "Mg", "Mg", "Mg", "Mg", "Mg", "Mg", "Mg", "Mg", "Mg", "Mg", "Mg", "Mg", "Mg", "Mg", "Mg", "Mg", "Mg", "Mg", "Mg", "Mg", "Mg", "Mg"], "positions_A": [[-29.454, -4.248, 20.227], [-29.451, -2.332, 21.873], [-29.473, -2.331, 18.538], [-31.117, -1.372, 20.233], [-31.094, 0.53, 21.894], [-31.124, 0.525, 18.544], [-32.751, 1.471, 20.248], [-32.754, 3.39, 21.893], [-32.764, 3.378, 18.573], [-26.162, -4.221, 20.237], [-26.165, -2.319, 21.898], [-26.138, -2.323, 18.548], [-27.794, -1.38, 20.222], [-27.809, 0.535, 21.865], [-27.809, 0.532, 18.532], [-29.47, 1.489, 20.213], [-29.456, 3.39, 21.878], [-29.466, 3.408, 18.536], [-31.106, 4.35, 20.232], [-31.113, 6.255, 21.89], [-31.097, 6.252, 18.544], [-24.515, -1.359, 20.246], [-24.514, 0.547, 21.9], [-24.493, 0.535, 18.55], [-26.145, 1.494, 20.224], [-26.165, 3.394, 21.885], [-26.146, 3.403, 18.539], [-27.809, 4.348, 20.221], [-27.817, 6.252, 21.888], [-27.803, 6.28, 18.572], [-21.179, -1.373, 20.271], [-21.2, 0.547, 21.91], [-21.178, 0.532, 18.599], [-22.861, 1.492, 20.243], [-22.86, 3.397, 21.899], [-22.858, 3.398, 18.564], [-24.508, 4.361, 20.243], [-24.511, 6.251, 21.919], [-24.5, 6.271, 18.569], [-26.146, 7.21, 20.255], [-26.164, 9.124, 21.907], [-26.142, 9.132, 18.603], [-19.525, 1.489, 20.264], [-19.54, 3.4, 21.91], [-19.527, 3.383, 18.573], [-21.2, 4.338, 20.247], [-21.202, 6.242, 21.908], [-21.215, 6.254, 18.595], [-22.865, 7.216, 20.266], [-22.848, 9.114, 21.935], [-22.851, 9.117, 18.583], [-16.248, 1.478, 20.244], [-16.23, 3.392, 21.894], [-16.256, 3.389, 18.548], [-17.886, 4.352, 20.251], [-17.881, 6.253, 21.91], [-17.897, 6.243, 18.56], [-19.541, 7.189, 20.258], [-19.54, 9.105, 21.907], [-19.56, 9.101, 18.601], [-21.211, 10.067, 20.266], [-21.186, 11.978, 21.921], [-21.201, 11.966, 18.571], [-12.666, -6.183, 16.024], [-10.474, -3.814, 15.994], [-14.327, -0.428, 15.958], [-8.27, -1.449, 16.033], [-12.101, 1.906, 16.024], [-6.013, 0.92, 16.029], [-9.888, 4.244, 15.94], [-0.045, 0.033, 16.031], [-3.789, 3.332, 15.946], [-7.734, 6.643, 15.916], [-1.63, 5.761, 15.922], [-5.577, 9.07, 15.949], [-15.654, -5.696, 15.11], [-13.465, -3.302, 15.128], [-17.372, 0.041, 15.153], [-11.279, -0.94, 15.092], [-15.157, 2.41, 15.1], [-9.06, 1.403, 15.093], [-12.95, 4.752, 15.108], [-3.031, 0.476, 15.079], [-6.846, 3.779, 15.154], [-10.774, 7.118, 15.136], [-4.678, 6.204, 15.185], [-5.279, -1.934, 15.108], [-13.765, -7.391, 13.225], [-11.563, -5.007, 13.225], [-15.417, -1.669, 13.225], [-9.36, -2.623, 13.225], [-13.215, 0.715, 13.225], [-7.158, -0.238, 13.225], [-11.012, 3.1, 13.225], [-4.405, 10.252, 13.225], [-4.956, 2.146, 13.225], [-8.81, 5.484, 13.225], [-2.753, 4.53, 13.225], [-6.607, 7.868, 13.225], [-1.927, 1.669, 12.386], [-14.591, -4.53, 12.386], [-3.579, 7.391, 12.386], [-12.389, -2.146, 12.386], [-16.243, 1.192, 12.386], [-10.186, 0.238, 12.386], [-14.041, 3.576, 12.386], [-4.13, -0.715, 12.386], [-7.984, 2.623, 12.386], [-11.838, 5.96, 12.386], [-5.781, 5.007, 12.386], [-6.332, -3.1, 12.386], [-14.866, -8.583, 10.432], [-12.664, -6.199, 10.432], [-16.518, -2.861, 10.432], [-10.462, -3.815, 10.432], [-14.316, -0.477, 10.432], [-8.259, -1.43, 10.432], [-12.113, 1.907, 10.432], [-5.506, 9.06, 10.432], [-6.057, 0.954, 10.432], [-9.911, 4.292, 10.432], [-3.854, 3.338, 10.432], [-7.708, 6.676, 10.432], [-3.028, 0.477, 9.648], [-15.692, -5.722, 9.648], [-4.68, 6.199, 9.648], [-13.49, -3.338, 9.648], [-17.344, 0.0, 9.648], [-11.288, -0.954, 9.648], [-15.142, 2.384, 9.648], [-5.231, -1.907, 9.648], [-9.085, 1.43, 9.648], [-12.939, 4.768, 9.648], [-6.883, 3.815, 9.648], [-10.737, 7.153, 9.648], [-4.405, 10.252, 7.666], [-13.765, -7.391, 7.666], [-2.753, 4.53, 7.666], [-11.563, -5.007, 7.666], [-15.417, -1.669, 7.666], [-9.36, -2.623, 7.666], [-13.215, 0.715, 7.666], [-6.607, 7.868, 7.666], [-7.158, -0.238, 7.666], [-11.012, 3.1, 7.666], [-4.956, 2.146, 7.666], [-8.81, 5.484, 7.666], [-4.13, -0.715, 6.928], [-1.927, 1.669, 6.928], [-5.781, 5.007, 6.928], [-14.591, -4.53, 6.928], [-3.579, 7.391, 6.928], [-12.389, -2.146, 6.928], [-16.243, 1.192, 6.928], [-6.332, -3.1, 6.928], [-10.186, 0.238, 6.928], [-14.041, 3.576, 6.928], [-7.984, 2.623, 6.928], [-11.838, 5.96, 6.928]]}}, {"contact_thickness": "10 planes", "contact_strains": [0.0292, -0.0167], "area_A2": 198.49, "weight": 0.5, "values": {"electron_barrier_eV": 0.478, "hole_barrier_eV": 1.327, "work_function_of_slab_underside_eV": 3.635, "vacuum_level_change_on_adding_sheet_eV": 0.673, "rigid_work_of_separation_J_per_m2": 0.575, "spacing_between_outer_planes_A": 2.551}, "largest_force_eV_per_A": 0.007, "structure_from_learned_potential": {"cell_A": [[-3.304, 11.444, 0.0], [-14.866, -8.583, 0.0], [0.0, 0.0, 31.614]], "symbols": ["Mo", "Se", "Se", "Mo", "Se", "Se", "Mo", "Se", "Se", "Mo", "Se", "Se", "Mo", "Se", "Se", "Mo", "Se", "Se", "Mo", "Se", "Se", "Mo", "Se", "Se", "Mo", "Se", "Se", "Mo", "Se", "Se", "Mo", "Se", "Se", "Mo", "Se", "Se", "Mo", "Se", "Se", "Mo", "Se", "Se", "Mo", "Se", "Se", "Mo", "Se", "Se", "Mo", "Se", "Se", "Mo", "Se", "Se", "Mo", "Se", "Se", "Mo", "Se", "Se", "Mo", "Se", "Se", "Mg", "Mg", "Mg", "Mg", "Mg", "Mg", "Mg", "Mg", "Mg", "Mg", "Mg", "Mg", "Mg", "Mg", "Mg", "Mg", "Mg", "Mg", "Mg", "Mg", "Mg", "Mg", "Mg", "Mg", "Mg", "Mg", "Mg", "Mg", "Mg", "Mg", "Mg", "Mg", "Mg", "Mg", "Mg", "Mg", "Mg", "Mg", "Mg", "Mg", "Mg", "Mg", "Mg", "Mg", "Mg", "Mg", "Mg", "Mg", "Mg", "Mg", "Mg", "Mg", "Mg", "Mg", "Mg", "Mg", "Mg", "Mg", "Mg", "Mg", "Mg", "Mg", "Mg", "Mg", "Mg", "Mg", "Mg", "Mg", "Mg", "Mg", "Mg", "Mg", "Mg", "Mg", "Mg", "Mg", "Mg", "Mg", "Mg", "Mg", "Mg", "Mg", "Mg", "Mg", "Mg", "Mg", "Mg", "Mg", "Mg", "Mg", "Mg", "Mg", "Mg", "Mg", "Mg", "Mg", "Mg", "Mg", "Mg", "Mg", "Mg", "Mg", "Mg", "Mg", "Mg", "Mg", "Mg", "Mg", "Mg", "Mg", "Mg", "Mg", "Mg", "Mg", "Mg", "Mg", "Mg", "Mg", "Mg", "Mg"], "positions_A": [[-29.46, -4.246, 22.905], [-29.459, -2.338, 24.563], [-29.475, -2.327, 21.251], [-31.122, -1.371, 22.911], [-31.1, 0.528, 24.581], [-31.12, 0.527, 21.247], [-32.751, 1.474, 22.926], [-32.761, 3.392, 24.574], [-32.763, 3.382, 21.277], [-26.165, -4.228, 22.914], [-26.166, -2.329, 24.587], [-26.146, -2.328, 21.252], [-27.798, -1.384, 22.91], [-27.814, 0.528, 24.561], [-27.811, 0.527, 21.25], [-29.473, 1.484, 22.897], [-29.459, 3.386, 24.567], [-29.46, 3.399, 21.242], [-31.105, 4.347, 22.91], [-31.117, 6.251, 24.574], [-31.1, 6.253, 21.247], [-24.521, -1.365, 22.924], [-24.514, 0.537, 24.589], [-24.499, 0.527, 21.253], [-26.147, 1.484, 22.912], [-26.169, 3.389, 24.574], [-26.15, 3.391, 21.248], [-27.813, 4.343, 22.903], [-27.818, 6.246, 24.574], [-27.804, 6.272, 21.279], [-21.183, -1.38, 22.944], [-21.205, 0.542, 24.59], [-21.189, 0.528, 21.305], [-22.87, 1.491, 22.92], [-22.861, 3.393, 24.586], [-22.859, 3.394, 21.268], [-24.51, 4.35, 22.925], [-24.514, 6.246, 24.602], [-24.502, 6.258, 21.27], [-26.149, 7.205, 22.931], [-26.165, 9.116, 24.591], [-26.149, 9.124, 21.311], [-19.529, 1.485, 22.935], [-19.546, 3.399, 24.589], [-19.535, 3.383, 21.275], [-21.207, 4.341, 22.925], [-21.206, 6.243, 24.592], [-21.214, 6.257, 21.302], [-22.869, 7.212, 22.941], [-22.852, 9.111, 24.614], [-22.853, 9.11, 21.276], [-16.256, 1.482, 22.915], [-16.236, 3.389, 24.576], [-16.256, 3.391, 21.25], [-17.89, 4.351, 22.922], [-17.888, 6.252, 24.592], [-17.901, 6.248, 21.261], [-19.544, 7.195, 22.936], [-19.547, 9.108, 24.592], [-19.56, 9.108, 21.308], [-21.217, 10.068, 22.937], [-21.19, 11.975, 24.599], [-21.204, 11.965, 21.267], [-12.653, -6.198, 18.72], [-10.48, -3.818, 18.737], [-14.33, -0.435, 18.661], [-8.282, -1.443, 18.737], [-12.101, 1.912, 18.738], [-6.021, 0.925, 18.731], [-9.89, 4.261, 18.638], [-0.03, 0.022, 18.724], [-3.798, 3.33, 18.642], [-7.733, 6.657, 18.623], [-1.636, 5.746, 18.628], [-5.565, 9.066, 18.645], [-15.664, -5.712, 17.828], [-13.478, -3.323, 17.841], [-17.37, 0.021, 17.864], [-11.293, -0.946, 17.822], [-15.148, 2.398, 17.814], [-9.068, 1.417, 17.814], [-12.94, 4.764, 17.825], [-3.029, 0.472, 17.804], [-6.854, 3.794, 17.867], [-10.768, 7.137, 17.846], [-4.683, 6.199, 17.886], [-5.272, -1.923, 17.829], [-13.765, -7.391, 15.986], [-11.563, -5.007, 15.986], [-15.417, -1.669, 15.986], [-9.36, -2.623, 15.986], [-13.215, 0.715, 15.986], [-7.158, -0.238, 15.986], [-11.012, 3.1, 15.986], [-4.405, 10.252, 15.986], [-4.956, 2.146, 15.986], [-8.81, 5.484, 15.986], [-2.753, 4.53, 15.986], [-6.607, 7.868, 15.986], [-1.927, 1.669, 15.121], [-14.591, -4.53, 15.121], [-3.579, 7.391, 15.121], [-12.389, -2.146, 15.121], [-16.243, 1.192, 15.121], [-10.186, 0.238, 15.121], [-14.041, 3.576, 15.121], [-4.13, -0.715, 15.121], [-7.984, 2.623, 15.121], [-11.838, 5.96, 15.121], [-5.781, 5.007, 15.121], [-6.332, -3.1, 15.121], [-14.866, -8.583, 13.23], [-12.664, -6.199, 13.23], [-16.518, -2.861, 13.23], [-10.462, -3.815, 13.23], [-14.316, -0.477, 13.23], [-8.259, -1.43, 13.23], [-12.113, 1.907, 13.23], [-5.506, 9.06, 13.23], [-6.057, 0.954, 13.23], [-9.911, 4.292, 13.23], [-3.854, 3.338, 13.23], [-7.708, 6.676, 13.23], [-3.028, 0.477, 12.406], [-15.692, -5.722, 12.406], [-4.68, 6.199, 12.406], [-13.49, -3.338, 12.406], [-17.344, 0.0, 12.406], [-11.288, -0.954, 12.406], [-15.142, 2.384, 12.406], [-5.231, -1.907, 12.406], [-9.085, 1.43, 12.406], [-12.939, 4.768, 12.406], [-6.883, 3.815, 12.406], [-10.737, 7.153, 12.406], [-4.405, 10.252, 10.485], [-13.765, -7.391, 10.485], [-2.753, 4.53, 10.485], [-11.563, -5.007, 10.485], [-15.417, -1.669, 10.485], [-9.36, -2.623, 10.485], [-13.215, 0.715, 10.485], [-6.607, 7.868, 10.485], [-7.158, -0.238, 10.485], [-11.012, 3.1, 10.485], [-4.956, 2.146, 10.485], [-8.81, 5.484, 10.485], [-4.13, -0.715, 9.69], [-1.927, 1.669, 9.69], [-5.781, 5.007, 9.69], [-14.591, -4.53, 9.69], [-3.579, 7.391, 9.69], [-12.389, -2.146, 9.69], [-16.243, 1.192, 9.69], [-6.332, -3.1, 9.69], [-10.186, 0.238, 9.69], [-14.041, 3.576, 9.69], [-7.984, 2.623, 9.69], [-11.838, 5.96, 9.69], [-5.506, 9.06, 7.733], [-14.866, -8.583, 7.733], [-3.854, 3.338, 7.733], [-12.664, -6.199, 7.733], [-16.518, -2.861, 7.733], [-10.462, -3.815, 7.733], [-14.316, -0.477, 7.733], [-7.708, 6.676, 7.733], [-8.259, -1.43, 7.733], [-12.113, 1.907, 7.733], [-6.057, 0.954, 7.733], [-9.911, 4.292, 7.733], [-5.231, -1.907, 7.0], [-3.028, 0.477, 7.0], [-6.883, 3.815, 7.0], [-15.692, -5.722, 7.0], [-4.68, 6.199, 7.0], [-13.49, -3.338, 7.0], [-17.344, 0.0, 7.0], [-7.433, -4.292, 7.0], [-11.288, -0.954, 7.0], [-15.142, 2.384, 7.0], [-9.085, 1.43, 7.0], [-12.939, 4.768, 7.0]]}, "structure_after_dft": {"cell_A": [[-3.304, 11.444, 0.0], [-14.866, -8.583, 0.0], [0.0, 0.0, 31.614]], "symbols": ["Mo", "Se", "Se", "Mo", "Se", "Se", "Mo", "Se", "Se", "Mo", "Se", "Se", "Mo", "Se", "Se", "Mo", "Se", "Se", "Mo", "Se", "Se", "Mo", "Se", "Se", "Mo", "Se", "Se", "Mo", "Se", "Se", "Mo", "Se", "Se", "Mo", "Se", "Se", "Mo", "Se", "Se", "Mo", "Se", "Se", "Mo", "Se", "Se", "Mo", "Se", "Se", "Mo", "Se", "Se", "Mo", "Se", "Se", "Mo", "Se", "Se", "Mo", "Se", "Se", "Mo", "Se", "Se", "Mg", "Mg", "Mg", "Mg", "Mg", "Mg", "Mg", "Mg", "Mg", "Mg", "Mg", "Mg", "Mg", "Mg", "Mg", "Mg", "Mg", "Mg", "Mg", "Mg", "Mg", "Mg", "Mg", "Mg", "Mg", "Mg", "Mg", "Mg", "Mg", "Mg", "Mg", "Mg", "Mg", "Mg", "Mg", "Mg", "Mg", "Mg", "Mg", "Mg", "Mg", "Mg", "Mg", "Mg", "Mg", "Mg", "Mg", "Mg", "Mg", "Mg", "Mg", "Mg", "Mg", "Mg", "Mg", "Mg", "Mg", "Mg", "Mg", "Mg", "Mg", "Mg", "Mg", "Mg", "Mg", "Mg", "Mg", "Mg", "Mg", "Mg", "Mg", "Mg", "Mg", "Mg", "Mg", "Mg", "Mg", "Mg", "Mg", "Mg", "Mg", "Mg", "Mg", "Mg", "Mg", "Mg", "Mg", "Mg", "Mg", "Mg", "Mg", "Mg", "Mg", "Mg", "Mg", "Mg", "Mg", "Mg", "Mg", "Mg", "Mg", "Mg", "Mg", "Mg", "Mg", "Mg", "Mg", "Mg", "Mg", "Mg", "Mg", "Mg", "Mg", "Mg", "Mg", "Mg", "Mg", "Mg", "Mg", "Mg"], "positions_A": [[-29.449, -4.247, 22.934], [-29.448, -2.33, 24.579], [-29.472, -2.329, 21.246], [-31.116, -1.368, 22.94], [-31.09, 0.533, 24.602], [-31.123, 0.529, 21.25], [-32.749, 1.475, 22.957], [-32.751, 3.393, 24.602], [-32.761, 3.381, 21.28], [-26.161, -4.218, 22.943], [-26.162, -2.318, 24.606], [-26.134, -2.321, 21.252], [-27.789, -1.379, 22.928], [-27.807, 0.537, 24.571], [-27.808, 0.533, 21.237], [-29.468, 1.492, 22.919], [-29.452, 3.394, 24.584], [-29.464, 3.411, 21.242], [-31.105, 4.353, 22.94], [-31.109, 6.257, 24.598], [-31.094, 6.254, 21.248], [-24.513, -1.356, 22.952], [-24.512, 0.55, 24.606], [-24.489, 0.537, 21.255], [-26.142, 1.496, 22.93], [-26.162, 3.395, 24.591], [-26.142, 3.404, 21.241], [-27.805, 4.349, 22.927], [-27.814, 6.253, 24.594], [-27.8, 6.282, 21.28], [-21.176, -1.372, 22.979], [-21.198, 0.548, 24.618], [-21.175, 0.533, 21.308], [-22.857, 1.495, 22.95], [-22.858, 3.4, 24.607], [-22.853, 3.401, 21.272], [-24.506, 4.363, 22.949], [-24.508, 6.252, 24.627], [-24.495, 6.273, 21.273], [-26.142, 7.211, 22.962], [-26.162, 9.125, 24.614], [-26.139, 9.132, 21.313], [-19.524, 1.491, 22.972], [-19.537, 3.402, 24.619], [-19.524, 3.384, 21.28], [-21.196, 4.34, 22.956], [-21.199, 6.246, 24.616], [-21.211, 6.257, 21.305], [-22.863, 7.219, 22.973], [-22.845, 9.117, 24.643], [-22.847, 9.12, 21.289], [-16.244, 1.481, 22.951], [-16.227, 3.396, 24.601], [-16.255, 3.393, 21.253], [-17.886, 4.355, 22.958], [-17.877, 6.255, 24.619], [-17.893, 6.246, 21.265], [-19.536, 7.192, 22.967], [-19.538, 9.108, 24.616], [-19.557, 9.105, 21.312], [-21.208, 10.07, 22.973], [-21.182, 11.982, 24.628], [-21.199, 11.971, 21.278], [-12.664, -6.184, 18.776], [-10.472, -3.814, 18.741], [-14.326, -0.431, 18.691], [-8.269, -1.446, 18.785], [-12.102, 1.908, 18.765], [-6.018, 0.922, 18.772], [-9.89, 4.248, 18.671], [-0.037, 0.03, 18.774], [-3.792, 3.331, 18.678], [-7.733, 6.644, 18.644], [-1.632, 5.759, 18.653], [-5.572, 9.069, 18.679], [-15.652, -5.699, 17.85], [-13.462, -3.303, 17.869], [-17.37, 0.04, 17.894], [-11.276, -0.938, 17.832], [-15.156, 2.41, 17.839], [-9.062, 1.404, 17.832], [-12.952, 4.752, 17.848], [-3.031, 0.475, 17.818], [-6.848, 3.779, 17.896], [-10.776, 7.119, 17.878], [-4.678, 6.203, 17.928], [-5.28, -1.932, 17.849], [-13.765, -7.391, 15.977], [-11.563, -5.007, 15.977], [-15.417, -1.669, 15.977], [-9.36, -2.623, 15.977], [-13.215, 0.715, 15.977], [-7.158, -0.238, 15.977], [-11.012, 3.1, 15.977], [-4.405, 10.252, 15.977], [-4.956, 2.146, 15.977], [-8.81, 5.484, 15.977], [-2.753, 4.53, 15.977], [-6.607, 7.868, 15.977], [-1.927, 1.669, 15.12], [-14.591, -4.53, 15.12], [-3.579, 7.391, 15.12], [-12.389, -2.146, 15.12], [-16.243, 1.192, 15.12], [-10.186, 0.238, 15.12], [-14.041, 3.576, 15.12], [-4.13, -0.715, 15.12], [-7.984, 2.623, 15.12], [-11.838, 5.96, 15.12], [-5.781, 5.007, 15.12], [-6.332, -3.1, 15.12], [-14.866, -8.583, 13.205], [-12.664, -6.199, 13.205], [-16.518, -2.861, 13.205], [-10.462, -3.815, 13.205], [-14.316, -0.477, 13.205], [-8.259, -1.43, 13.205], [-12.113, 1.907, 13.205], [-5.506, 9.06, 13.205], [-6.057, 0.954, 13.205], [-9.911, 4.292, 13.205], [-3.854, 3.338, 13.205], [-7.708, 6.676, 13.205], [-3.028, 0.477, 12.409], [-15.692, -5.722, 12.409], [-4.68, 6.199, 12.409], [-13.49, -3.338, 12.409], [-17.344, 0.0, 12.409], [-11.288, -0.954, 12.409], [-15.142, 2.384, 12.409], [-5.231, -1.907, 12.409], [-9.085, 1.43, 12.409], [-12.939, 4.768, 12.409], [-6.883, 3.815, 12.409], [-10.737, 7.153, 12.409], [-4.405, 10.252, 10.464], [-13.765, -7.391, 10.464], [-2.753, 4.53, 10.464], [-11.563, -5.007, 10.464], [-15.417, -1.669, 10.464], [-9.36, -2.623, 10.464], [-13.215, 0.715, 10.464], [-6.607, 7.868, 10.464], [-7.158, -0.238, 10.464], [-11.012, 3.1, 10.464], [-4.956, 2.146, 10.464], [-8.81, 5.484, 10.464], [-4.13, -0.715, 9.694], [-1.927, 1.669, 9.694], [-5.781, 5.007, 9.694], [-14.591, -4.53, 9.694], [-3.579, 7.391, 9.694], [-12.389, -2.146, 9.694], [-16.243, 1.192, 9.694], [-6.332, -3.1, 9.694], [-10.186, 0.238, 9.694], [-14.041, 3.576, 9.694], [-7.984, 2.623, 9.694], [-11.838, 5.96, 9.694], [-5.506, 9.06, 7.704], [-14.866, -8.583, 7.704], [-3.854, 3.338, 7.704], [-12.664, -6.199, 7.704], [-16.518, -2.861, 7.704], [-10.462, -3.815, 7.704], [-14.316, -0.477, 7.704], [-7.708, 6.676, 7.704], [-8.259, -1.43, 7.704], [-12.113, 1.907, 7.704], [-6.057, 0.954, 7.704], [-9.911, 4.292, 7.704], [-5.231, -1.907, 6.986], [-3.028, 0.477, 6.986], [-6.883, 3.815, 6.986], [-15.692, -5.722, 6.986], [-4.68, 6.199, 6.986], [-13.49, -3.338, 6.986], [-17.344, 0.0, 6.986], [-7.433, -4.292, 6.986], [-11.288, -0.954, 6.986], [-15.142, 2.384, 6.986], [-9.085, 1.43, 6.986], [-12.939, 4.768, 6.986]]}}], "notes_on_the_results": {"notes": ["some of the sheet's atoms lie about a bond's length from the contact's, so mixed states may lie in its gap"]}, "run_times": ["starting structure from the learned potential PET-MAD, 2 runs (159 to 183 atoms): 88 to 91 s each on 16 vCPUs (AMD EPYC).", "r²SCAN+rVV10 relaxation in our DFT code, 2 runs (159 to 183 atoms): 638 to 1,469 s each on 60 vCPUs (AMD EPYC).", "r²SCAN+rVV10 single point in our DFT code, 2 runs (159 to 183 atoms): 293 to 336 s each on 60 vCPUs (AMD EPYC, Intel Xeon).", "r²SCAN+rVV10 single points on the whole and its two parts in our DFT code, 2 runs (159 to 183 atoms): 449 to 755 s each on 60 vCPUs (AMD EPYC).", "single point in r²SCAN+rVV10, in our DFT code (96 atoms): 49 s on 16 vCPUs (AMD EPYC).", "single point in r²SCAN+rVV10, in our DFT code (120 atoms): 36 s on 32 vCPUs (AMD EPYC)."]}